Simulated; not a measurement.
{"formula": "SrMgPdCu", "space_group": "R3m", "property": "electric field gradients and quadrupole couplings", "method": {"name": "r²SCAN", "program": "our DFT code", "known_error": "In our tests on 74 crystals, 83 quadrupole couplings of various elements lay typically 10% from the measured ones, and within 25% four times in five, though small ones can be far off."}, "notes": ["The gradients are for atoms at rest. Vzz is the tensor's principal value of largest size. A coupling is the size of eQVzz/h, for the isotope's tabulated quadrupole moment Q (Stone, IAEA, INDC(NDS)-0833, 2021).", "The gradient at Pd is what is left of large parts that cancel. In our repeats of gradients over 0.3 × 10²¹ V/m² that passed our other checks, our DFT code's and VASP's sizes differed by over a quarter at 3 of 36 sites of Pd and 12 of 55 of Pt."], "caution": "Some of these results are doubtful; see the notes after them.", "structure": {"cell": {"a": 4.501, "c": 15.871}, "sites": [["Sr", "3a", 0, 0, 0], ["Mg", "3a", 0, 0, 0.4969], ["Pd", "3a", 0, 0, 0.8062], ["Cu", "3a", 0, 0, 0.1922]], "relaxed_in": "r²SCAN", "starting_structure": "a calculated one from the Alexandria database"}, "values": {"sites": {"Sr": {"Vzz_1e21_V_per_m2": -6.34, "asymmetry": 0.0, "isotope": "87Sr", "quadrupole_coupling_size_MHz": 46.8, "highest_NQR_line_MHz": 7.8}, "Mg": {"Vzz_1e21_V_per_m2": 2.64, "asymmetry": 0.0, "isotope": "25Mg", "quadrupole_coupling_size_MHz": 12.7, "highest_NQR_line_MHz": 3.81}, "Pd": {"Vzz_1e21_V_per_m2": 5.14, "asymmetry": 0.0, "isotope": "105Pd", "quadrupole_coupling_size_MHz": 82.0, "highest_NQR_line_MHz": 24.6}, "Cu": {"Vzz_1e21_V_per_m2": 4.31, "asymmetry": 0.0, "Vzz_axis": "along c", "isotope": "63Cu", "quadrupole_coupling_size_MHz": 22.9, "highest_NQR_line_MHz": 11.5}}}, "ground_state": {"method": "r²SCAN", "program": "our DFT code", "energy_above_hull_meV_per_atom": 51, "magnetic_order": "none"}, "notes_on_the_results": {"notes": ["By Löwdin's projections, Cu's d orbitals hold 9.83 electrons, and dxy + dx²−y² − (dxz + dyz)/2 − dz² is −0.01, with z along the axis of Vzz. These counts move charge from anions to cations, so they compare only between sites with like neighbours, and to about 0.03 electron. A positive imbalance makes Vzz more positive, but uneven p orbitals, which aren't counted, often outweigh it.", "At Sr, Mg and Pd, a coarser mesh of k-points may change the gradient by up to a quarter, or by 0.04 × 10²¹ V/m² where it is small."]}, "run_times": {"this_property": ["Our DFT code, r²SCAN single point with electric field gradients, 2 runs (4 atoms): 16 s (5,324 k-points) and 29 s (12,800 k-points) on 16 vCPUs (AMD EPYC).", "Our DFT code, r²SCAN single point (4 atoms, 2,560 k-points): 48 s on 4 vCPUs (AMD EPYC).", "Together these used 15 vCPU-minutes."]}}